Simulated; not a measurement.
{"formula": "C20H13N3OS", "space_group": "P-1", "property": "electric field gradients and quadrupole couplings", "method": {"name": "r²SCAN+rVV10", "program": "dft", "known_error": "In our tests on 74 crystals, 83 quadrupole couplings of various elements lay typically 10% from the measured ones, and within 25% four times in five, though small ones can be far off."}, "notes": ["The gradients are for atoms at rest. Vzz is the tensor's principal value of largest size. A coupling is the size of eQVzz/h, for the isotope's tabulated quadrupole moment Q (Stone, IAEA, INDC(NDS)-0833, 2021). A site's number counts its element's sites in the structure's order.", "Our tests had no ²H, and no ¹⁴N in a molecule. Where water or a CH₃, NH₃ or NH₄ group turns, a measured coupling is an average, and can be far smaller."], "caution": "Some of these results are doubtful; see the notes after them.", "values": {"sites": {"C1": {"Vzz_1e21_V_per_m2": 3.05, "asymmetry": 0.11}, "C2": {"Vzz_1e21_V_per_m2": 2.61, "asymmetry": 0.41}, "C3": {"Vzz_1e21_V_per_m2": 2.92, "asymmetry": 0.22}, "C4": {"Vzz_1e21_V_per_m2": 1.9, "asymmetry": 0.66}, "C5": {"Vzz_1e21_V_per_m2": -2.07, "asymmetry": 0.69}, "C6": {"Vzz_1e21_V_per_m2": 3.28, "asymmetry": 0.16}, "C7": {"Vzz_1e21_V_per_m2": -1.52, "asymmetry": 0.63}, "C8": {"Vzz_1e21_V_per_m2": 3.04, "asymmetry": 0.02}, "C9": {"Vzz_1e21_V_per_m2": -2.02, "asymmetry": 0.84}, "C10": {"Vzz_1e21_V_per_m2": -2.34, "asymmetry": 0.21}, "C11": {"Vzz_1e21_V_per_m2": 2.35, "asymmetry": 0.31}, "C12": {"Vzz_1e21_V_per_m2": 1.79, "asymmetry": 0.31}, "C13": {"Vzz_1e21_V_per_m2": -2.2, "asymmetry": 0.04}, "C14": {"Vzz_1e21_V_per_m2": -3.74, "asymmetry": 0.12}, "C15": {"Vzz_1e21_V_per_m2": 1.99, "asymmetry": 0.74}, "C16": {"Vzz_1e21_V_per_m2": 3.03, "asymmetry": 0.53}, "C17": {"Vzz_1e21_V_per_m2": 4.38, "asymmetry": 0.06}, "C18": {"Vzz_1e21_V_per_m2": 2.74, "asymmetry": 0.27}, "C19": {"Vzz_1e21_V_per_m2": 3.91, "asymmetry": 0.03}, "C20": {"Vzz_1e21_V_per_m2": 2.83, "asymmetry": 0.19}, "H1": {"Vzz_1e21_V_per_m2": 2.86, "asymmetry": 0.06, "isotope": "2H", "quadrupole_coupling_size_MHz": 0.198, "highest_NQR_line_MHz": 0.151}, "H2": {"Vzz_1e21_V_per_m2": 2.88, "asymmetry": 0.06, "isotope": "2H", "quadrupole_coupling_size_MHz": 0.199, "highest_NQR_line_MHz": 0.152}, "H3": {"Vzz_1e21_V_per_m2": 2.82, "asymmetry": 0.07, "isotope": "2H", "quadrupole_coupling_size_MHz": 0.195, "highest_NQR_line_MHz": 0.15}, "H4": {"Vzz_1e21_V_per_m2": 2.66, "asymmetry": 0.08, "isotope": "2H", "quadrupole_coupling_size_MHz": 0.184, "highest_NQR_line_MHz": 0.142}, "H5": {"Vzz_1e21_V_per_m2": 2.84, "asymmetry": 0.06, "isotope": "2H", "quadrupole_coupling_size_MHz": 0.197, "highest_NQR_line_MHz": 0.151}, "H6": {"Vzz_1e21_V_per_m2": 2.92, "asymmetry": 0.09, "isotope": "2H", "quadrupole_coupling_size_MHz": 0.202, "highest_NQR_line_MHz": 0.156}, "H7": {"Vzz_1e21_V_per_m2": 2.65, "asymmetry": 0.09, "isotope": "2H", "quadrupole_coupling_size_MHz": 0.183, "highest_NQR_line_MHz": 0.141}, "H8": {"Vzz_1e21_V_per_m2": 2.8, "asymmetry": 0.07, "isotope": "2H", "quadrupole_coupling_size_MHz": 0.194, "highest_NQR_line_MHz": 0.149}, "H9": {"Vzz_1e21_V_per_m2": 2.76, "asymmetry": 0.06, "isotope": "2H", "quadrupole_coupling_size_MHz": 0.191, "highest_NQR_line_MHz": 0.146}, "H10": {"Vzz_1e21_V_per_m2": 2.88, "asymmetry": 0.07, "isotope": "2H", "quadrupole_coupling_size_MHz": 0.199, "highest_NQR_line_MHz": 0.153}, "H11": {"Vzz_1e21_V_per_m2": 2.91, "asymmetry": 0.07, "isotope": "2H", "quadrupole_coupling_size_MHz": 0.201, "highest_NQR_line_MHz": 0.154}, "H12": {"Vzz_1e21_V_per_m2": 2.69, "asymmetry": 0.09, "isotope": "2H", "quadrupole_coupling_size_MHz": 0.186, "highest_NQR_line_MHz": 0.144}, "H13": {"Vzz_1e21_V_per_m2": 2.77, "asymmetry": 0.09, "isotope": "2H", "quadrupole_coupling_size_MHz": 0.191, "highest_NQR_line_MHz": 0.148}, "O": {"Vzz_1e21_V_per_m2": 17.3, "asymmetry": 0.7, "isotope": "17O", "quadrupole_coupling_size_MHz": 10.7, "highest_NQR_line_MHz": 2.98}, "N1": {"Vzz_1e21_V_per_m2": -7.72, "asymmetry": 0.22, "Vzz_axis": "at 45° to its shortest bond (to C)", "isotope": "14N", "quadrupole_coupling_size_MHz": 3.81, "highest_NQR_line_MHz": 3.07}, "N2": {"Vzz_1e21_V_per_m2": -7.26, "asymmetry": 0.22, "Vzz_axis": "at 45° to its shortest bond (to C)", "isotope": "14N", "quadrupole_coupling_size_MHz": 3.59, "highest_NQR_line_MHz": 2.89}, "N3": {"Vzz_1e21_V_per_m2": -9.57, "asymmetry": 0.21, "Vzz_axis": "at 56° to its shortest bond (to C)", "isotope": "14N", "quadrupole_coupling_size_MHz": 4.73, "highest_NQR_line_MHz": 3.8}, "S": {"Vzz_1e21_V_per_m2": 19.7, "asymmetry": 0.03, "isotope": "33S", "quadrupole_coupling_size_MHz": 33.0, "highest_NQR_line_MHz": 16.5}}}, "structure": {"cell": {"a": 8.77, "b": 8.965, "c": 10.227, "alpha": 112.13, "beta": 91.66, "gamma": 91.9}, "sites": [["C", "2i", 0.0172, 0.2297, 0.1462], ["C", "2i", 0.0275, 0.5262, 0.2533], ["C", "2i", 0.0763, 0.3814, 0.1572], ["C", "2i", 0.091, 0.6813, 0.2578], ["C", "2i", 0.088, 0.4885, 0.6559], ["C", "2i", 0.1009, 0.8205, 0.3824], ["C", "2i", 0.0975, 0.7893, 0.7699], ["C", "2i", 0.1496, 0.6934, 0.136], ["C", "2i", 0.1513, 0.6442, 0.6689], ["C", "2i", 0.1634, 0.9391, 0.7822], ["C", "2i", 0.1729, 0.9614, 0.3862], ["C", "2i", 0.2212, 0.8346, 0.1382], ["C", "2i", 0.2279, 0.0639, 0.7888], ["C", "2i", 0.2376, 0.968, 0.2652], ["C", "2i", 0.3186, 0.1935, 0.7804], ["C", "2i", 0.3921, 0.461, 0.8625], ["C", "2i", 0.4058, 0.1086, 0.1679], ["C", "2i", 0.4258, 0.1569, 0.6745], ["C", "2i", 0.4822, 0.72, 0.3351], ["C", "2i", 0.5015, 0.4358, 0.7617], ["H", "2i", 0.0618, 0.1234, 0.0675], ["H", "2i", 0.0562, 0.8169, 0.4785], ["H", "2i", 0.1382, 0.5901, 0.0369], ["H", "2i", 0.1637, 0.3836, 0.0848], ["H", "2i", 0.1829, 0.0677, 0.4827], ["H", "2i", 0.2637, 0.8398, 0.0415], ["H", "2i", 0.3338, 0.1129, 0.0801], ["H", "2i", 0.3781, 0.5814, 0.9405], ["H", "2i", 0.3983, 0.7444, 0.4155], ["H", "2i", 0.4349, 0.0326, 0.6038], ["H", "2i", 0.4261, 0.4644, 0.239], ["H", "2i", 0.4754, 0.003, 0.1306], ["H", "2i", 0.4813, 0.2163, 0.2112], ["O", "2i", 0.3167, 0.1073, 0.2816], ["N", "2i", 0.1534, 0.3667, 0.5549], ["N", "2i", 0.2623, 0.6358, 0.5791], ["N", "2i", 0.3017, 0.3445, 0.8739], ["S", "2i", 0.2797, 0.4469, 0.4877]], "relaxed_in": "r²SCAN+rVV10", "starting_structure": "a measured one from the Crystallography Open Database"}, "ground_state": {"method": "r²SCAN+rVV10", "program": "dft", "energy_above_hull_meV_per_atom": 297, "magnetic_order": "none"}, "notes_on_the_results": {"notes": ["By Löwdin's projections, N1's p orbital along the axis of Vzz holds 1.56 electrons, and the two across it 1.19 each on average; N2's p orbital along the axis of Vzz holds 1.56 electrons, and the two across it 1.20 each on average; N3's p orbital along the axis of Vzz holds 1.61 electrons, and the two across it 1.14 each on average. These counts move charge from anions to cations, so they compare only between sites with like neighbours, and to about 0.03 electron. In our tests such counts followed large changes of a gradient, but not always those of about 10%.", "Where the asymmetry is near 1, Vzz's sign and axis say little.", "The remaining notes are on the crystal's structure and ground state.", "Its volume ends 6% smaller than in the measured structure from which it began. The calculation leaves out thermal and zero-point expansion.", "In our tests on crystals of molecules, so narrow a gap in r²SCAN+rVV10 was typically 25 to 40% narrower than HSE06's, which may itself be too narrow."]}, "run_times": {"this_property": ["r²SCAN+rVV10 single point with electric field gradients (76 atoms, 72 k-points): 52 s on 16 vCPUs (Intel Xeon).", "r²SCAN+rVV10 single point (76 atoms, 72 k-points): 84 s on 16 vCPUs (Intel Xeon).", "Together these used 36 vCPU-minutes."]}}